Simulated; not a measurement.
{"formula": "ScGaS3", "space_group": "Pnma", "property": "spin–orbit splittings at the band edges", "method": {"name": "r²SCAN with spin–orbit coupling", "program": "dft", "known_error": "In our tests on 11 semiconductors with no atom heavier than tellurium, r²SCAN's split-off energies were typically 5% under the measured ones (in Carrier and Wei, arXiv:cond-mat/0403409), while its gaps are usually too narrow, and its spin splittings have had only one test against measurement (Sakano et al., arXiv:1205.3005)."}, "notes": ["The bands, and so the gap, were made self-consistent with spin–orbit coupling, with no atom moved.", "The crystal has an inversion, which with time reversal keeps every level twofold, so no band's spins are split.", "Coordinates of k are in the reciprocal axes of the conventional cell.", "The remaining notes are on the crystal's structure and ground state.", "The gap in r²SCAN is typically 20 to 30% too narrow, by our tests."], "values": {"r²SCAN_gap_without_the_coupling_eV": 2.29, "r²SCAN_gap_with_the_coupling_eV": 2.28, "valence_top_at": "Γ", "conduction_bottom_at": "near k = (0, 0.49, 0)", "valence_spin_splitting_meV": 0, "valence_spin_splitting_coefficient_α_eV_Å": 0, "conduction_spin_splitting_meV": 0, "conduction_spin_splitting_coefficient_α_eV_Å": 0}, "structure": {"cell": {"a": 10.079, "b": 3.709, "c": 12.347}, "sites": [["Sc", "4c", 0.103, 0.25, 0.1149], ["Ga", "4c", 0.2689, 0.25, 0.7997], ["S", "4c", 0.0817, 0.25, 0.9017], ["S", "4c", 0.0995, 0.25, 0.3269], ["S", "4c", 0.2278, 0.25, 0.6181]], "relaxed_in": "r²SCAN", "starting_structure": "a guess, made by putting other elements into another crystal's structure, and relaxing or resizing it with learned potentials"}, "ground_state": {"method": "r²SCAN", "program": "dft", "energy_above_hull_meV_per_atom": 3, "magnetic_order": "none"}, "notes_on_the_results": {"notes": ["Without the coupling, neither edge is a threefold level that lies clear of the other bands, so no split-off energy is given."]}, "run_times": {"this_property": ["r²SCAN+SOC single point with band energies (20 atoms, 20 k-points, with a search for the band edges over many further k-points): 20 s on 16 vCPUs (AMD EPYC)."]}}